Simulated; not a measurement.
{"series": "Ions by the loss of F from SiMeₙF2, in the gas", "what_changes": "the number of Me ligands, n", "about": "These values are gathered from the members' own records, and the series may have further members that aren't given here. A pair of members is compared in the methods that have both. The methods disagree on it if two put it in opposite orders, each by more than any stated margin, and it's otherwise too close to tell if one is within that margin. Signs are counted likewise. A percentage is null where the mean size is within the margin. Agreement between methods doesn't show that they're right.", "quantities": [{"quantity": "the threshold at 0 K of dissociative attachment, with the electron on what is lost, in eV", "methods_and_checks": ["A threshold is the least energy that an electron has to bring for the parts at rest, with no barrier or resonance calculated, and a negative one means that the step gives out energy. Single points in PySCF, in a triple-zeta basis with diffuse functions (quadruple zeta for CCSD(T)), on ωB97X-D3(BJ) structures, with a shared spin–orbit shift and, unless the value is vertical, zero-point energy. A member may never have been made. Each ion has the lowest form that any start reached. Other isomers weren't searched for, and may lie lower. Thresholds of attachment aren't checked against measurements."], "members": [{"member": "e⁻ + SiF2 → SiF + F⁻", "ωB97M-V": 3.33, "PBE0-D3(BJ)": 3.17, "r²SCAN-D4": 3.23, "B2GP-PLYP-D3(BJ)": 3.19, "CCSD(T)": 3.28}, {"member": "e⁻ + SiMeF2 → SiMeF + F⁻", "ωB97M-V": 1.68, "PBE0-D3(BJ)": 1.99, "r²SCAN-D4": 2.18, "B2GP-PLYP-D3(BJ)": 1.86, "CCSD(T)": 1.83}, {"member": "e⁻ + SiMe2F2 → SiMe2F + F⁻", "ωB97M-V": 3.72, "PBE0-D3(BJ)": 3.53, "r²SCAN-D4": 3.57, "B2GP-PLYP-D3(BJ)": 3.6, "CCSD(T)": 3.71}], "agreement": {"margin": 0.05, "all methods": {"on_each_member's_sign": {"agree": 3, "disagree": 0}, "on_each_pair's_order": {"agree": 3, "disagree": 0}}, "PBE0-D3(BJ) against ωB97M-V": {"on_each_member's_sign": {"agree": 3, "disagree": 0}, "on_each_pair's_order": {"agree": 3, "disagree": 0}, "mean_difference": -0.0133, "mean_absolute_difference_as_percent_of_the_mean_size": 7.6, "mean_absolute_difference_in_changes_between_members_as_percent_of_their_mean_size": 24.5}, "r²SCAN-D4 against ωB97M-V": {"on_each_member's_sign": {"agree": 3, "disagree": 0}, "on_each_pair's_order": {"agree": 3, "disagree": 0}, "mean_difference": 0.0833, "mean_absolute_difference_as_percent_of_the_mean_size": 8.6, "mean_absolute_difference_in_changes_between_members_as_percent_of_their_mean_size": 31.9}, "B2GP-PLYP-D3(BJ) against ωB97M-V": {"on_each_member's_sign": {"agree": 3, "disagree": 0}, "on_each_pair's_order": {"agree": 3, "disagree": 0}, "mean_difference": -0.0267, "mean_absolute_difference_as_percent_of_the_mean_size": 5.0, "mean_absolute_difference_in_changes_between_members_as_percent_of_their_mean_size": 15.7}, "CCSD(T) against ωB97M-V": {"on_each_member's_sign": {"agree": 3, "disagree": 0}, "on_each_pair's_order": {"agree": 3, "disagree": 0}, "mean_difference": 0.03, "mean_absolute_difference_as_percent_of_the_mean_size": 2.4, "mean_absolute_difference_in_changes_between_members_as_percent_of_their_mean_size": 9.8}}}, {"quantity": "the threshold at 0 K of dissociative ionisation, in eV", "methods_and_checks": ["A threshold is the least energy that an electron has to bring for the parts at rest, with no barrier or resonance calculated, and a negative one means that the step gives out energy. Single points in PySCF, in a triple-zeta basis with diffuse functions (quadruple zeta for CCSD(T)), on ωB97X-D3(BJ) structures, with a shared spin–orbit shift and, unless the value is vertical, zero-point energy. A member may never have been made. Each ion has the lowest form that any start reached. Other isomers weren't searched for, and may lie lower. The check that follows covers only the members that are marked as within it. On 16 measured thresholds of dissociative ionisation (of halomethanes, three hydrides and three carbonyls), ωB97M-V is off by a mean of 0.25 eV (2.1%), which passes the limit of 3% that was set beforehand, as do its trends."], "members": [{"member": "e⁻ + SiF2 → SiF⁺ + F + 2 e⁻", "ωB97M-V": 13.83, "PBE0-D3(BJ)": 13.92, "r²SCAN-D4": 14.08, "B2GP-PLYP-D3(BJ)": 13.88, "CCSD(T)": 13.98}, {"member": "e⁻ + SiMeF2 → SiMeF⁺ + F + 2 e⁻", "ωB97M-V": 13.81, "PBE0-D3(BJ)": 13.85, "r²SCAN-D4": 13.99, "B2GP-PLYP-D3(BJ)": 13.91, "CCSD(T)": 14.03}, {"member": "e⁻ + SiMe2F2 → SiMe2F⁺ + F + 2 e⁻", "ωB97M-V": 13.65, "PBE0-D3(BJ)": 13.55, "r²SCAN-D4": 13.7, "B2GP-PLYP-D3(BJ)": 13.67, "CCSD(T)": 13.83}], "agreement": {"margin": 0.05, "all methods": {"on_each_member's_sign": {"agree": 3, "disagree": 0}, "on_each_pair's_order": {"agree": 2, "disagree": 0, "too_close_to_tell": 1}}, "PBE0-D3(BJ) against ωB97M-V": {"on_each_member's_sign": {"agree": 3, "disagree": 0}, "on_each_pair's_order": {"agree": 2, "disagree": 0, "too_close_to_tell": 1}, "mean_difference": 0.01, "mean_absolute_difference_as_percent_of_the_mean_size": 0.6, "mean_absolute_difference_in_changes_between_members_as_percent_of_their_mean_size": 105.6}, "r²SCAN-D4 against ωB97M-V": {"on_each_member's_sign": {"agree": 3, "disagree": 0}, "on_each_pair's_order": {"agree": 2, "disagree": 0, "too_close_to_tell": 1}, "mean_difference": 0.16, "mean_absolute_difference_as_percent_of_the_mean_size": 1.2, "mean_absolute_difference_in_changes_between_members_as_percent_of_their_mean_size": 111.1}, "B2GP-PLYP-D3(BJ) against ωB97M-V": {"on_each_member's_sign": {"agree": 3, "disagree": 0}, "on_each_pair's_order": {"agree": 2, "disagree": 0, "too_close_to_tell": 1}, "mean_difference": 0.0567, "mean_absolute_difference_as_percent_of_the_mean_size": 0.4, "mean_absolute_difference_in_changes_between_members_as_percent_of_their_mean_size": 44.4}, "CCSD(T) against ωB97M-V": {"on_each_member's_sign": {"agree": 3, "disagree": 0}, "on_each_pair's_order": {"agree": 2, "disagree": 0, "too_close_to_tell": 1}, "mean_difference": 0.183, "mean_absolute_difference_as_percent_of_the_mean_size": 1.3, "mean_absolute_difference_in_changes_between_members_as_percent_of_their_mean_size": 38.9}}}, {"quantity": "the threshold at 0 K of dissociative attachment, with the electron on what remains, in eV", "methods_and_checks": ["A threshold is the least energy that an electron has to bring for the parts at rest, with no barrier or resonance calculated, and a negative one means that the step gives out energy. Single points in PySCF, in a triple-zeta basis with diffuse functions (quadruple zeta for CCSD(T)), on ωB97X-D3(BJ) structures, with a shared spin–orbit shift and, unless the value is vertical, zero-point energy. A member may never have been made. Each ion has the lowest form that any start reached. Other isomers weren't searched for, and may lie lower. Thresholds of attachment aren't checked against measurements."], "members": [{"member": "e⁻ + SiF2 → SiF⁻ + F", "ωB97M-V": 5.92, "PBE0-D3(BJ)": 5.44, "r²SCAN-D4": 5.49, "B2GP-PLYP-D3(BJ)": 5.78, "CCSD(T)": 5.79}, {"member": "e⁻ + SiMeF2 → SiMeF⁻ + F", "ωB97M-V": 4.75, "PBE0-D3(BJ)": 4.7, "r²SCAN-D4": 4.88, "B2GP-PLYP-D3(BJ)": 4.87, "CCSD(T)": 4.81}, {"member": "e⁻ + SiMe2F2 → SiMe2F⁻ + F", "ωB97M-V": 5.82, "PBE0-D3(BJ)": 5.74, "r²SCAN-D4": 5.91, "B2GP-PLYP-D3(BJ)": 5.9, "CCSD(T)": 5.87}], "agreement": {"margin": 0.05, "all methods": {"on_each_member's_sign": {"agree": 3, "disagree": 0}, "on_each_pair's_order": {"agree": 2, "disagree": 1}}, "PBE0-D3(BJ) against ωB97M-V": {"on_each_member's_sign": {"agree": 3, "disagree": 0}, "on_each_pair's_order": {"agree": 2, "disagree": 1}, "mean_difference": -0.203, "mean_absolute_difference_as_percent_of_the_mean_size": 3.7, "mean_absolute_difference_in_changes_between_members_as_percent_of_their_mean_size": 36.8}, "r²SCAN-D4 against ωB97M-V": {"on_each_member's_sign": {"agree": 3, "disagree": 0}, "on_each_pair's_order": {"agree": 2, "disagree": 1}, "mean_difference": -0.07, "mean_absolute_difference_as_percent_of_the_mean_size": 3.9, "mean_absolute_difference_in_changes_between_members_as_percent_of_their_mean_size": 47.9}, "B2GP-PLYP-D3(BJ) against ωB97M-V": {"on_each_member's_sign": {"agree": 3, "disagree": 0}, "on_each_pair's_order": {"agree": 2, "disagree": 1}, "mean_difference": 0.02, "mean_absolute_difference_as_percent_of_the_mean_size": 2.1, "mean_absolute_difference_in_changes_between_members_as_percent_of_their_mean_size": 22.2}, "CCSD(T) against ωB97M-V": {"on_each_member's_sign": {"agree": 3, "disagree": 0}, "on_each_pair's_order": {"agree": 2, "disagree": 1}, "mean_difference": -0.00667, "mean_absolute_difference_as_percent_of_the_mean_size": 1.5, "mean_absolute_difference_in_changes_between_members_as_percent_of_their_mean_size": 16.2}}}]}